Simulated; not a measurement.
{"step": "Ni(iPr-amd)2* → Ni(iPr-amd)* + iPr-amd*", "covered_by": "H*, 14 in the cell, or 8.5 a nm²", "abbreviations": {"iPr-amd": "N,N'-diisopropylacetamidinate, C8H17N2"}, "face": "NiAl(110)", "about": "Part of a network of reactions for the thermal atomic layer deposition of NiAl on itself. The slab was cut from the crystal at rev-vdW-DF2's lattice (a = 2.881 Å), and is 6.2 Å thick, with its lowest 50% of atoms held and Al and Ni outermost. In rev-vdW-DF2 it had the lowest surface energy of 8 endings of 5 low-index faces that aren't polar, each in its smallest cell, at chemical potentials midway between those of the film's equilibria with its two neighbouring solids. In rev-vdW-DF2's tests of this slab with Cl, CO and an adatom, a finer k-mesh than the energies' moved an energy of adsorption by up to 0.02 eV (1.2%), a wider cell (where the site was the same) by 0.01 eV (1.1%), and more held layers by 0.04 eV (2.9%), where the percentages are of those energies' mean size.", "method": "Plane-wave PAW DFT in our DFT code. rev-vdW-DF2 made the structures and vibrations, from starts that learned potentials proposed, and r²SCAN+rVV10, optB88-vdW and RPBE are single points on those structures. optB88-vdW is close kin to rev-vdW-DF2, so their agreement shows little. RPBE has no dispersion, so it binds large fragments too weakly, to the slab and to each other. A star marks what is adsorbed. Energies are electronic, with no zero-point energy unless they say so. PET-MAD ran with D3 dispersion. The slab is Al56Ni56, with its lowest 56 atoms held, in a cell of 1.64 nm² by 25 Å, with a dipole correction. Its k-mesh is 2×2 shifted for structures and 3×3 for energies, which are extrapolated from a Gaussian smearing of 0.2 eV. Each energy had a search for lower electronic states. rev-vdW-DF2's also tested for a magnet, and the other methods have spin only where it found one. In a bond or a structure the slab's atoms are marked (s) and the layer's (l), and z is from the slab's highest atom under the layer alone. Atoms count as bonded within 1.22 times the sum of their covalent radii plus 0.1 Å, and hollows of different stacking aren't told apart. Wavenumbers are with the slab held still, so by the reduced mass the stretch of a bond to one of its atoms is too low, by up to about half where that atom is much the lighter. The layer is held still too, so the stretch of a heavy atom's bond to one of its light atoms can be several times too low. The layer's copies are spectators, and whatever the equation names is added to them. Every structure has that same count, which stay whole on the slab but are arranged anew, and its energy is taken against the layer alone, as its own search arranged it, which needn't be the lowest way. What is added can squeeze the spectators into the rest of a small cell, which can cost more than on a wide face at this coverage. Only a metal atom that is added, bare or in a complex, may bond to spectators, and not if one of its ligands is their like. Any other bond to one counts as another species, and so as another step. Whether such a layer would form, or last at a process's temperature, isn't tested here. Each reactant and product is at its lowest found, in a cell of its own with the whole layer. But Ni(iPr-amd)2* was sought by landing the free molecule, so a lower form may lie behind a barrier. A path may pass through such a form, and the values still count from the given one.", "the_layer_alone_in_rev-vdW-DF2": {"copies_by_their_bonds": {"H to 1 Al and 2 Ni": 14}}, "search": "The learned potential PET-MAD began 64 scans, tried tops in 64 further arrangements of the spectators, and refined the lowest. A further search put DFT's top on the clean face among the spectators. Another search began from a low pose of Ni(iPr-amd)2* that DFT had relaxed. DFT tried only the lowest few paths, and a lower one may exist. Moves between sites, of the spectators too, are taken to be faster than the step.", "known_errors": ["Against 15 barriers of small molecules on Ru, Rh, Ir and NiAl, derived from measurements (three are those of functionals that match molecular beams, one of them RPBE), the mean absolute error was 0.41 eV (46% of the mean size) in rev-vdW-DF2, 0.50 (55%) in r²SCAN+rVV10, 0.35 (39%) in optB88-vdW and 0.16 (18%) in RPBE. On average rev-vdW-DF2 put the 7 from the gas 0.56 eV (77%) too low, the 5 splittings on the surface 0.29 eV (31%) too low and the 3 recombinations 0.28 eV (22%) too high. In rev-vdW-DF2, 29 differences between them of over 0.2 eV (0.87 on average) were 58% off, and 86% had the right sign. So rev-vdW-DF2 missed our pass mark (0.2 eV and 25%, with differences under 50% off and 85% right in sign). RPBE met it. Trends between faces are barely tested. No measured case had a halogen, a precursor or a large ligand, or was on Mo or a silicide.", "In all 26 whole reactions that were checked against tabulated enthalpies (of metal halides, carbonyls and RuO₄), all four methods put the way from the gaseous precursor to the film too far uphill, by a mean 1.6 to 1.9 eV a molecule (47% to 57% of the mean size). Their spread doesn't show this error, and how it's shared among the steps is unknown.", "That check is of clean faces. Among spectators only two values were checked, water's binding among O on Ru and CO's barrier to burning among O on Rh (with 0.44 of a layer, against the measured 0.5), and the mean absolute error was 0.18 eV (20% of the mean size) in rev-vdW-DF2, 0.33 (37%) in r²SCAN+rVV10, 0.18 (21%) in optB88-vdW and 0.27 (30%) in RPBE. These are too few for a pass.", "A lower arrangement may exist. A fragment that is no step's reactant has seldom had such a start.", "Of 161 random states and tops on covered faces, a search twice as long from another seed found one lower by over 0.1 eV for 29 (18%), by 1.12 eV at most, and only a higher one for 25. It found one for 1 of the 2 that had none.", "In 14 random cases with no spin in the narrower cells, VASP's r²SCAN+rVV10 gave the saddles' heights over their two ends within 0.008 eV of this program's on average (1.0% of their mean size), and 0.04 eV at worst."], "outcome": "The top is a saddle that was converged on DFT's forces, with a negative curvature along its mode. DFT relaxations from its two sides gave the structures before and after it. Those could stop at 0.05 eV/Å, so either may be a shelf and no true minimum. It's the highest point of a path of several stages, not all of which DFT followed. The reactants are still whole on both sides of this saddle, so it only changes how they're bound. A further search went on from there towards the products, and its top lies 0.16 eV lower in rev-vdW-DF2.", "top_above_the_reactants_eV": {"clean": {"rev-vdW-DF2": 0.21, "r²SCAN+rVV10": 0.03, "optB88-vdW": 0.19, "RPBE": 0.27}}, "top_above_the_free_molecule_eV": {"clean": {"rev-vdW-DF2": -1.86, "r²SCAN+rVV10": -2.19, "optB88-vdW": -2.18, "RPBE": 1.26}}, "rates": {"about": "By transition-state theory, at kT/h over the highest in free energy of the top and the two sides, with no tunnelling, diffusion or count of equivalent paths. Where two fragments meet, a constant is per site, and is to be multiplied by both coverages. The adsorbate's atoms vibrate harmonically on a rigid slab, with imaginary modes and those under 50 cm⁻¹ raised to that, which understates the entropy of what is loosely bound. They leave out the layer's own vibrations and the entropy of its arrangements. The products apart have no energy here, so no rise to them is counted.", "°C": [200, 300, 400], "from_the_gas": {"about": "Of an ideal gas that is trapped at every collision, and then either leaves or takes this step, on 15 sites a nm². It assumes a free way to where the path begins, which may be a ready hole in the layer, so the real chance may be orders of magnitude lower.", "collisions_per_site_and_s_at_10_Pa": [4400.0, 4000.0, 3700.0], "log10_chance_per_collision_if_the_way_in_is_free": {"rev-vdW-DF2": [0.0, 0.0, -0.1], "r²SCAN+rVV10": [0.0, 0.0, 0.0], "optB88-vdW": [0.0, 0.0, 0.0], "RPBE": [-30.8, -27.1, -24.5], "range": [30.8, 27.1, 24.5], "range_without_RPBE": [0.0, 0.0, 0.1]}}}, "in_rev-vdW-DF2": {"apart": {"Ni(iPr-amd)2*": "Ni to 2 Al and 2 Ni; N to 1 Al (×2)"}, "along_the_path": {"before": {"eV_against_the_top_on_the_structures_mesh": -0.05, "parting_Ni1–N45_Å": 1.97, "bonded": "Ni to 2 Al and 2 Ni; N to 1 Al (×2)"}, "top": {"eV_against_the_top_on_the_structures_mesh": 0.0, "parting_Ni1–N45_Å": 1.97, "bonded": "Ni to 2 Al and 2 Ni; N to 1 Al (×2)"}, "after": {"eV_against_the_top_on_the_structures_mesh": -0.21, "parting_Ni1–N45_Å": 2.06, "bonded": "Ni to 2 Al and 2 Ni; N to 1 Al (×2)"}}, "at_the_top": {"bonds_to_the_slab_Å": {"Ni1–Al(s)": [2.56, 2.74], "Ni1–Ni(s)": [2.6, 2.69], "N7–Al(s)": [2.1], "N45–Al(s)": [2.0]}, "own_bonds_Å": {"C2–C6": 1.52, "Ni1–N7": 1.97, "C6–N7": 1.42, "N7–C8": 1.52, "C8–C10": 1.52, "C8–C14": 1.54, "C6–N18": 1.3, "N18–C19": 1.48, "C19–C21": 1.53, "C19–C25": 1.54, "C29–C33": 1.51, "C33–N34": 1.28, "N34–C35": 1.48, "C35–C37": 1.53, "C35–C41": 1.53, "Ni1–N45": 1.97, "C33–N45": 1.43, "N45–C46": 1.51, "C46–C48": 1.53, "C46–C52": 1.53}, "bader_charge_e": -1.08, "bader_charges_e": {"Ni1": 0.37, "C2": 0.0, "C6": 0.94, "N7": -1.21, "C8": 0.3, "C10": -0.01, "C14": 0.01, "N18": -1.16, "C19": 0.33, "C21": 0.02, "C25": 0.02, "C29": 0.0, "C33": 0.97, "N34": -1.13, "C35": 0.34, "C37": 0.02, "C41": 0.01, "N45": -1.25, "C46": 0.31, "C48": 0.01, "C52": -0.0}, "work_function_eV": {"the_layer_alone": 4.46, "with_it": 3.33}, "wavenumbers_cm-1": "23 48 60 65 72 73 82 87 96 114 116 125 127 136 140 147 161 172 188 194 196 198 208 213 219 231 235 239 259 272 282 291 294 310 321 322 325 338 350 365 376 395 411 416 438 443 470 476 514 540 575 587 623 631 688 750 774 778 792 855 856 883 885 898 901 904 906 921 926 932 938 945 961 989 992 1006 1009 1075 1089 1093 1099 1106 1110 1119 1122 1142 1147 1148 1159 1192 1200 1261 1262 1284 1299 1312 1319 1328 1334 1337 1340 1343 1344 1348 1350 1356 1361 1364 1368 1405 1416 1418 1422 1423 1424 1428 1433 1434 1436 1437 1438 1445 1448 1449 1452 1455 1460 1461 1465 1521 1627 2846 2891 2906 2932 2934 2936 2939 2941 2946 2946 2949 2954 2959 2962 2976 2979 2990 2999 3002 3003 3005 3006 3015 3016 3018 3022 3024 3030 3031 3033 3039 3050 3051 3056", "to_the_nearest_spectators_Å": ["H3–H(l) 2.09", "H24–H(l) 2.17", "H11–H(l) 2.17"], "structure_Å": "Ni1 0.00 0.00 2.11; C2 3.31 -2.47 3.37; H3 3.09 -3.35 2.74; H4 4.38 -2.25 3.26; H5 3.12 -2.75 4.41; C6 2.50 -1.29 2.88; N7 1.17 -1.54 2.45; C8 0.55 -2.56 3.40; H9 1.19 -3.46 3.39; C10 -0.84 -3.03 3.00; H11 -0.79 -3.77 2.19; H12 -1.31 -3.56 3.85; H13 -1.49 -2.20 2.70; C14 0.51 -1.98 4.82; H15 0.11 -2.73 5.52; H16 -0.15 -1.10 4.84; H17 1.49 -1.67 5.18; N18 2.99 -0.08 2.80; C19 4.25 0.25 3.50; H20 5.10 -0.29 3.03; C21 4.49 1.75 3.35; H22 5.49 2.03 3.72; H23 3.73 2.32 3.92; H24 4.40 2.07 2.31; C25 4.20 -0.06 5.00; H26 3.29 0.39 5.44; H27 4.21 -1.13 5.24; H28 5.07 0.40 5.50; C29 -3.22 2.12 3.51; H30 -3.10 2.56 4.51; H31 -4.17 1.58 3.49; H32 -3.29 2.94 2.78; C33 -2.07 1.21 3.17; N34 -1.90 0.00 3.57; C35 -2.82 -0.73 4.46; H36 -2.27 -1.64 4.73; C37 -3.10 -0.01 5.79; H38 -3.50 -0.74 6.51; H39 -3.84 0.80 5.69; H40 -2.18 0.42 6.21; C41 -4.10 -1.20 3.77; H42 -3.86 -1.81 2.88; H43 -4.74 -0.37 3.44; H44 -4.69 -1.82 4.46; N45 -1.02 1.68 2.33; C46 -0.13 2.68 3.03; H47 0.61 2.96 2.26; C48 -0.81 3.98 3.49; H49 -0.02 4.73 3.66; H50 -1.35 3.84 4.43; H51 -1.49 4.38 2.73; C52 0.64 2.04 4.18; H53 1.31 2.79 4.63; H54 1.26 1.21 3.83; H55 -0.05 1.68 4.97; Al(s) -1.23 1.69 0.34; Al(s) 1.02 -1.57 0.36; Ni(s) 1.17 0.96 -0.01; Ni(s) -1.38 -0.84 -0.04; H(l) 2.41 -3.54 0.78; H(l) 4.40 3.67 0.83; H(l) 0.10 -5.23 0.85"}}, "notes": ["Ni(iPr-amd)2* is bound differently on the clean face (Ni to 2 Al and 2 Ni; N to 1 Al (×2)), so the two faces' values are of unlike states.", "The two faces' tops are bound in unlike ways, so their difference includes a change of path.", "In RPBE the reactant lies above the free molecule at this structure, so barriers and rates from that state mean little there."], "doubts": ["The barrier to getting through the layer from the gas has no estimate here, and may be what limits this step.", "Some of these results are doubtful; see the notes after them."], "notes_on_the_results": {"doubts": ["On a rigid slab the saddle has no imaginary mode, so its lowest one is left out of the rates."]}, "run_times": ["a search for a fragment's layers with the learned potential PET-MAD (151 atoms): 2,914 s on 16 vCPUs (AMD EPYC).", "anneals by molecular dynamics, and relaxations with a learned potential, and not DFT (126 atoms): 68 s on one shared H100.", "relaxations with a learned potential, and not DFT (126 atoms): 1 s on one shared H100.", "rev-vdW-DF2 relaxation of a slab in our DFT code, 4 runs (126 atoms): 67 to 83 s each on 16 vCPUs (AMD EPYC).", "rev-vdW-DF2 single point on a slab in our DFT code, with a search for lower electronic states, 3 runs (126 atoms): 54 to 509 s each on 16 vCPUs (AMD EPYC).", "a search for a fragment's poses with the learned potential PET-MAD (167 atoms): 935 s on 16 vCPUs (AMD EPYC).", "a search for a step's saddles with the learned potential PET-MAD, 6 runs (167 to 181 atoms): 2,313 to 8,363 s each on 16 vCPUs (AMD EPYC, Intel Xeon).", "a search for a fragment's poses among spectators with the learned potential PET-MAD (181 atoms): 1,063 s on 16 vCPUs (AMD EPYC).", "rev-vdW-DF2 search for a saddle and its ends in our DFT code, with the learned potential PET-MAD choosing the steps, 4 runs (181 atoms): 922 to 9,055 s each on 16 vCPUs (AMD EPYC, Intel Xeon).", "r²SCAN+rVV10 single point on a slab in our DFT code, with a search for lower electronic states, 2 runs (126 to 181 atoms): 269 to 301 s each on 16 vCPUs (AMD EPYC).", "optB88-vdW single point on a slab in our DFT code, with a search for lower electronic states, 2 runs (126 to 181 atoms): 104 to 142 s each on 16 vCPUs (AMD EPYC, Intel Xeon).", "RPBE single point on a slab in our DFT code, with a search for lower electronic states, 2 runs (126 to 181 atoms): 63 to 133 s each on 16 vCPUs (AMD EPYC, Intel Xeon).", "rev-vdW-DF2 single point on a slab in our DFT code, with a search for lower electronic states (181 atoms): 319 s on 32 vCPUs (AMD EPYC).", "rev-vdW-DF2 force constants of an adsorbate by finite differences in our DFT code, 10 runs (181 atoms): 1,316 to 2,987 s each on 16 vCPUs (AMD EPYC, Intel Xeon)."]}